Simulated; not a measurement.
{"reaction": "[Cu(H₂O)₆]²⁺ + C₃H₂O₄²⁻ ⇌ [Cu(C₃H₂O₄)(H₂O)₃] + 3 H₂O", "what": "Binding of C₃H₂O₄²⁻, to give Cu(II) with 1 × malonate, at a net charge of 0", "ligand": {"name": "malonate", "as_a_neutral_molecule": "C₃H₄O₄", "SMILES_without_its_movable_protons,_and_with_its_donors_numbered": "[O-:1]C(=[O:2])CC([O-:3])=[O:4]"}, "about": "An equilibrium in water at 25 °C and infinite dilution, of the sort that decides what wet etches, cleans and polishes dissolve and keep in solution. A complex here has one central atom, and is given in its lowest form found, with whatever number of bound waters that has. Ions and ligands are crossed to fill series, so many of these species would really precipitate, polymerise or react further, or form too slowly to be seen, and none of that is considered.", "series": ["Binding of C₃H₂O₄²⁻, to give M(II) with 1 × malonate, at a net charge of 0", "Binding of L, with a charge of −2, to give Cu(II) with 1 × L, at a net charge of 0", "Binding of C₃H₂O₄²⁻, to give Cu(II) with n × malonate, at a net charge of +2 − 2n"], "method": {"solvent": "There are two models of the water, both inside a continuum. The fuller one gives each solute 12 explicit outer waters, beyond any that are bound to its centre. The other has no outer waters. The continuum has no hydrogen bonds, and hydrates small or highly charged ions too weakly, so without outer waters a reaction that neutralises charge is often too favourable by many powers of ten.", "structures": "The learned potential OrbMol-v2, with a cheap continuum and corrections from DFT, searched the number of bound waters, the donors, the protons' places, the shape and the conformation. The lowest forms were then relaxed in B3LYP-D4 by PySCF, in C-PCM water with SMD's radii, with def2-SVP on H to F, def2-TZVP on heavier atoms (less the main groups' f functions), and diffuse functions on N, chalcogens and halogens. They were ranked by their free energy in ωB97M-V, the main method, less 8 kJ/mol for each bound water, which is our estimate of its gain from outer waters. The lowest was given outer waters, as were any close second and any likely form with one or two more bound waters, which may last only among outer ones. The lowest of those was then taken, by that method and the potential's vibrations, or by DFT's own where those were in doubt. It's used in every method. The model with no outer waters uses the form from which that cluster was begun, which needn't be its own lowest. Except under its clusters, a species is described below as it is with no outer waters.", "outer_waters": "The learned potential searched about 250 arrangements of the outer waters on that form, and B3LYP-D4 relaxed the whole of the likeliest cluster in which the solute keeps its protons and ligands. Its vibrations are from one-sided differences of DFT's forces, less the potential's estimate of their anharmonic error. A solute X has the chemical potential of X(H₂O)₁₂, less that of (H₂O)₁₂ at a twelfth of the liquid's concentration. One minimum so stands for the liquid's many arrangements. Bound waters may come off as it relaxes, which leaves more than 12 outer ones, and those further ones are subtracted at water's own chemical potential. The solute's conformation isn't searched again among the waters, so it may keep an inner hydrogen bond that they would really open. A free ligand, or an ion with only water's ligands, usually has the mean of two or three independent searches. Any CCSD(T) value with outer waters is ωB97M-V's, plus what CCSD(T) changes in the reaction without them, in which each proton is for this counted as H₃O⁺ less H₂O. There is none if a species has another form among the waters.", "free_energies": "All methods share the terms for nuclear motion: a rigid rotor with B3LYP-D4's unscaled harmonic vibrations, from differences of its forces, with Grimme's free-rotor entropy for modes under about 100 cm⁻¹. Small imaginary wavenumbers, which waters' nearly free turns often give, count as real. The terms include the spin's multiplicity and the symmetry number, which for a complex and its clusters is that of its donors on the nearest ideal polyhedron, halved if it's chiral and its ligand isn't. A linear complex has the whole molecule's, if that is larger. Other forms, conformers and orbital degeneracy aren't counted. Solutes are at 1 mol/L, and water is the pure liquid.", "energies": "Final energies are single points by PySCF, in the def2-TZVPD basis with density fitting, in SMD's continuum of water at 25 °C, with SMD18's radii for Br and I and at least 2 Å for each metal. Elements past Kr have def2's scalar-relativistic core potentials, and there is no other relativity, no spin–orbit coupling and no counterpoise correction. The second continuum is C-PCM, with 1.2 times the van der Waals radii (1.32 Å for H, and at least 2.4 Å for metals) and no surface tensions. The values in a vacuum are on the same structures. There most ions with two or more negative charges don't bind their last electrons, which only the basis holds in. Open shells are unrestricted. Several fillings of the centre's open shell were tried where its levels lie close.", "water": "With outer waters, a water molecule's chemical potential is the step from (H₂O)₁₂ to (H₂O)₁₃, by the means of about 16 searches of each. Without them, it's that of one molecule in the continuum, at 55.34 mol/L.", "properties": "Charges, spins and Wiberg's bond orders are of ωB97M-V's orbitals in SMD, in intrinsic atomic orbitals that are built on the free atoms' Hartree–Fock orbitals. The frontier levels are that calculation's too, where the lowest empty one is often a diffuse state, and the dipole is about the centre of mass.", "tests": "Of 464 species that were searched again with twice the starts, 13 came out over 14 kJ/mol lower with outer waters, which is 2.5 powers of ten in a constant, and 13 as much higher. The largest fall was 25 kJ/mol. Of 925 searches of outer waters on ions that had several, 1 ended over 25 kJ/mol above their middle one, or the lower of two. Such a stray is left out, but wouldn't be noticed in a complex with a ligand, which nearly always has only one. In 189 reactions with no outer waters, ωB97M-V/def2-QZVPPD was 2.9 kJ/mol from the main method on average (4.2% of their free energies' mean size). In 189 reactions with no outer waters, ωB97M-V by Psi4 was 0.9 kJ/mol from the main method on average (1.3% of their free energies' mean size).", "runs": "The runs below include those on rival forms, whose warnings needn't apply to the forms that are used."}, "results": [{"model": "with 12 outer waters", "equation": "[Cu(H₂O)₆]²⁺ + C₃H₂O₄²⁻ ⇌ [Cu(C₃H₂O₄)(H₂O)₃] + 3 H₂O", "known_error": "Against 553 binding constants that were measured, or follow from measured constants, ωB97M-V's values with 12 outer waters were 2.5 powers of ten off on average (50% of their mean size), with a mean error of +1.8. The other methods' average misses were: PBE0-D3(BJ) 3.3, r²SCAN-D4 2.9, CCSD(T) 2.5 (on 131). Between like-charged cases that differ only in the ion or the ligand, the 2741 changes were off by 67% of their measured mean size, and 92% of the 1754 of a power of ten or more had the right sign. Within one oxidation state, the 2708 changes were off by 67% of their measured mean size, and 92% of the 1736 of a power of ten or more had the right sign. The check of ωB97M-V, whose marks were 2 powers of ten, 50% and 85%, was missed. For the 172 with a ligand that we class, like this one, as binding by two donors, the mean error was +2.3, with a standard deviation of 1.8. For the 77 with this case's charges, the mean error was +2.1, with a standard deviation of 2.1. For the 59 with this ion, the mean error was +2.8, with a standard deviation of 2.0. For the 6 with this ligand, the mean error was +1.2, with a standard deviation of 2.1.", "scatter": "Independent searches of one solute's outer waters scatter by about 6 kJ/mol, which here is a standard deviation of about 1.3 in the value.", "log₁₀ K of binding": {"ωB97M-V": 9.5, "PBE0-D3(BJ)": 11.7, "r²SCAN-D4": 11.0}, "agreement": "The 3 methods agree in sign, and span 2.2, or 23% of ωB97M-V's value. They share the structures and the model of the water, whose errors aren't in that spread."}, {"model": "with no outer waters", "equation": "[Cu(H₂O)₆]²⁺ + C₃H₂O₄²⁻ ⇌ [Cu(C₃H₂O₄)(H₂O)₃] + 3 H₂O", "known_error": "Against 553 binding constants that were measured, or follow from measured constants, ωB97M-V's values with no outer waters were 9.3 powers of ten off on average (185% of their mean size), with a mean error of +9.3. The other methods' average misses were: PBE0-D3(BJ) 10.0, r²SCAN-D4 10.1, LC-ωPBE-D3(BJ) 10.4, CCSD(T) 9.1 (on 188). Between like-charged cases that differ only in the ion or the ligand, the 2741 changes were off by 121% of their measured mean size, and 93% of the 1754 of a power of ten or more had the right sign. Within one oxidation state, the 2708 changes were off by 120% of their measured mean size, and 93% of the 1736 of a power of ten or more had the right sign. The check of ωB97M-V, whose marks were 2 powers of ten, 50% and 85%, was missed. For the 172 with a ligand that we class, like this one, as binding by two donors, the mean error was +9.8, with a standard deviation of 4.6. For the 77 with this case's charges, the mean error was +10.2, with a standard deviation of 3.4. For the 59 with this ion, the mean error was +9.6, with a standard deviation of 5.4. For the 6 with this ligand, the mean error was +11.8, with a standard deviation of 3.9.", "log₁₀ K of binding": {"ωB97M-V": 18.6, "PBE0-D3(BJ)": 19.8, "r²SCAN-D4": 21.0, "LC-ωPBE-D3(BJ)": 20.7}, "agreement": "The 4 methods agree in sign, and span 2.4, or 13% of ωB97M-V's value. They share the structures and the model of the water, whose errors aren't in that spread.", "in_another_continuum": {"ωB97M-V in C-PCM": 25.6}}], "free_energy's_parts_kJ_per_mol": {"ωB97M-V energy in a vacuum": -1564.2, "ωB97M-V SMD solvation": 1492.4, "B3LYP-D4 nuclear motion, with spin and symmetry": -34.3, "total with no outer waters": -106.1, "ωB97M-V change to the model with outer waters": 52.0, "total with 12 outer waters": -54.1}, "species": [{"species": "[Cu(H₂O)₆]²⁺", "spin": "doublet", "spins_tried": ["doublet"], "ωB97M-V_⟨S²⟩": 0.751, "coordination_number": 6, "shape": "octahedral", "bonds_to_the_centre": [{"donor": "H₂O", "B3LYP-D4_lengths_Å": [2.022, 2.025, 2.027, 2.028, 2.302, 2.309], "ωB97M-V_bond_orders": [0.18, 0.18, 0.18, 0.18, 0.07, 0.07]}], "ωB97M-V_charges_e": {"Cu": 1.49, "H₂O, on average": 0.09}, "ωB97M-V_spin_on_the_centre": 0.81, "most_positive_proton": {"on": "O", "ωB97M-V_charge_e": 0.442, "B3LYP-D4_bond_length_Å": 0.973}, "ωB97M-V_levels_eV": {"highest filled": -11.1, "lowest empty": -1.126}, "ωB97M-V_dipole_D": 3.8, "ωB97M-V_SMD_solvation_energy_kJ_per_mol": -919.8, "B3LYP-D4_zero_point_energy_kJ_per_mol": 385.2, "B3LYP-D4_symmetric_stretch_of_the_bonds_to_the_centre_cm⁻¹": 373, "symmetry_number": 24, "searched": {"relaxations by the learned potential": 264, "constitutions ranked by DFT": 8, "forms that DFT began to relax": 6}, "other_forms": [{"form": "[Cu(H₂O)₅]²⁺", "spin": "doublet", "shape": "square pyramidal", "donors": {"H₂O": 5}, "free_energy_above_it_with_no_outer_waters_kJ_per_mol": {"ωB97M-V": 5.5, "PBE0-D3(BJ)": 2.9, "r²SCAN-D4": 5.8, "LC-ωPBE-D3(BJ)": -0.2}}, {"form": "[Cu(H₂O)₄]²⁺", "spin": "doublet", "shape": "square planar", "donors": {"H₂O": 4}, "free_energy_above_it_with_no_outer_waters_kJ_per_mol": {"ωB97M-V": 33.1, "PBE0-D3(BJ)": 29.0, "r²SCAN-D4": 35.6, "LC-ωPBE-D3(BJ)": 23.6}}], "its_clusters_with_outer_waters": [{"hydrogen_bonds_given_to_the_outer_waters": 12, "hydrogen_bonds_taken_from_them": 5, "ωB97M-V_charge_on_them_e": 0.58, "B3LYP-D4_bonds_to_the_centre_Å": {"H₂O": [2.018, 2.023, 2.03, 2.035, 2.403, 2.435]}, "ωB97M-V_chemical_potential_less_that_with_no_outer_waters_kJ_per_mol": -25.5}, {"hydrogen_bonds_given_to_the_outer_waters": 12, "hydrogen_bonds_taken_from_them": 4, "ωB97M-V_charge_on_them_e": 0.6, "B3LYP-D4_bonds_to_the_centre_Å": {"H₂O": [1.963, 1.994, 2.066, 2.082, 2.33, 2.508]}, "ωB97M-V_chemical_potential_less_that_with_no_outer_waters_kJ_per_mol": -27.8}, {"hydrogen_bonds_given_to_the_outer_waters": 12, "hydrogen_bonds_taken_from_them": 4, "ωB97M-V_charge_on_them_e": 0.62, "B3LYP-D4_bonds_to_the_centre_Å": {"H₂O": [2.004, 2.019, 2.022, 2.033, 2.425, 2.428]}, "ωB97M-V_chemical_potential_less_that_with_no_outer_waters_kJ_per_mol": -25.9}]}, {"species": "C₃H₂O₄²⁻", "spin": "singlet", "ωB97M-V_most_negative_donor's_charge_e": -0.79, "ωB97M-V_levels_eV": {"highest filled": -9.178, "lowest empty": 1.145}, "ωB97M-V_dipole_D": 4.65, "ωB97M-V_SMD_solvation_energy_kJ_per_mol": -908.0, "B3LYP-D4_zero_point_energy_kJ_per_mol": 134.9, "symmetry_number": 1, "searched": {"relaxations by the learned potential": 176, "constitutions ranked by DFT": 1, "forms that DFT began to relax": 2}, "its_clusters_with_outer_waters": [{"hydrogen_bonds_given_to_the_outer_waters": 0, "hydrogen_bonds_taken_from_them": 9, "ωB97M-V_charge_on_them_e": -0.65, "ωB97M-V_chemical_potential_less_that_with_no_outer_waters_kJ_per_mol": -29.5}, {"hydrogen_bonds_given_to_the_outer_waters": 0, "hydrogen_bonds_taken_from_them": 9, "ωB97M-V_charge_on_them_e": -0.65, "ωB97M-V_chemical_potential_less_that_with_no_outer_waters_kJ_per_mol": -34.2}, {"hydrogen_bonds_given_to_the_outer_waters": 0, "hydrogen_bonds_taken_from_them": 9, "ωB97M-V_charge_on_them_e": -0.63, "ωB97M-V_chemical_potential_less_that_with_no_outer_waters_kJ_per_mol": -34.3}]}, {"species": "[Cu(C₃H₂O₄)(H₂O)₃]", "spin": "doublet", "spins_tried": ["doublet"], "ωB97M-V_⟨S²⟩": 0.752, "coordination_number": 5, "shape": "square pyramidal", "opposite_each_other": ["H₂O and carboxyl O of C₃H₂O₄", "H₂O and carboxyl O of C₃H₂O₄"], "bonds_to_the_centre": [{"donor": "carboxyl O of C₃H₂O₄", "B3LYP-D4_lengths_Å": [1.936, 1.937], "ωB97M-V_bond_orders": [0.26, 0.26]}, {"donor": "H₂O", "B3LYP-D4_lengths_Å": [2.037, 2.042, 2.301], "ωB97M-V_bond_orders": [0.16, 0.15, 0.06]}], "ωB97M-V_charges_e": {"Cu": 1.43, "C₃H₂O₄": -1.65, "H₂O, on average": 0.07}, "ωB97M-V_spin_on_the_centre": 0.75, "most_positive_proton": {"on": "O", "ωB97M-V_charge_e": 0.441, "B3LYP-D4_bond_length_Å": 0.972}, "ωB97M-V_levels_eV": {"highest filled": -9.887, "lowest empty": -0.544}, "ωB97M-V_dipole_D": 20.93, "ωB97M-V_SMD_solvation_energy_kJ_per_mol": -243.0, "B3LYP-D4_zero_point_energy_kJ_per_mol": 336.3, "symmetry_number": 1, "searched": {"relaxations by the learned potential": 660, "constitutions ranked by DFT": 90, "forms that DFT began to relax": 14}, "other_forms": [{"form": "[Cu(C₃H₂O₄)(H₂O)₄]", "spin": "doublet", "shape": "octahedral", "donors": {"carboxyl O of C₃H₂O₄": 2, "H₂O": 4}, "free_energy_above_it_with_no_outer_waters_kJ_per_mol": {"ωB97M-V": 2.9, "PBE0-D3(BJ)": 5.9, "r²SCAN-D4": 3.5, "LC-ωPBE-D3(BJ)": 8.4}}, {"form": "[Cu(C₃H₂O₄)(H₂O)₂]", "spin": "doublet", "shape": "square planar", "donors": {"carboxyl O of C₃H₂O₄": 2, "H₂O": 2}, "free_energy_above_it_with_no_outer_waters_kJ_per_mol": {"ωB97M-V": 6.0, "PBE0-D3(BJ)": 2.7, "r²SCAN-D4": 5.5, "LC-ωPBE-D3(BJ)": 1.3}}], "B3LYP-D4_harmonic_wavenumbers_cm⁻¹": "38 43 74 85 94 100 123 141 148 166 169 180 208 239 241 331 342 360 371 417 434 455 484 492 573 633 650 663 725 822 950 972 973 1168 1295 1333 1404 1418 1582 1582 1583 1615 1639 3053 3163 3738 3740 3763 3810 3813 3839", "B3LYP-D4_atoms_Å": "Cu 0.000 0.000 0.000; O 1.217 1.370 -0.628; C 0.922 2.624 -0.703; O 1.749 3.475 -1.062; C -0.507 3.051 -0.379; C -1.101 2.488 0.908; O -0.991 1.221 1.129; O -1.700 3.242 1.688; H -0.570 4.144 -0.367; H -1.140 2.683 -1.206; O 1.280 -1.394 -0.754; O -0.998 -1.548 0.880; O -1.453 -0.048 -1.784; H 1.824 -1.043 -1.480; H 0.854 -2.193 -1.107; H -1.557 -1.242 1.615; H -0.431 -2.243 1.256; H -1.234 0.642 -2.430; H -1.407 -0.877 -2.286", "forms_compared_with_outer_waters": {"about": "Each is from its own search, and as DFT left it. Their free energies are by ωB97M-V and the learned potential's vibrations, and are unsure by about 10 kJ/mol. ", "forms": [{"form": "[Cu(C₃H₂O₄)(H₂O)₃]", "spin": "doublet", "shape": "square pyramidal", "donors": {"carboxyl O of C₃H₂O₄": 2, "H₂O": 3}, "free_energy_kJ_per_mol": 0}, {"form": "[Cu(C₃H₂O₄)(H₂O)₄]", "spin": "doublet", "shape": "octahedral", "donors": {"carboxyl O of C₃H₂O₄": 2, "H₂O": 4}, "free_energy_kJ_per_mol": 10}]}, "its_clusters_with_outer_waters": [{"hydrogen_bonds_given_to_the_outer_waters": 6, "hydrogen_bonds_taken_from_them": 6, "ωB97M-V_charge_on_them_e": 0.05, "B3LYP-D4_bonds_to_the_centre_Å": {"carboxyl O of C₃H₂O₄": [1.947, 1.969], "H₂O": [2.004, 2.019, 2.298]}, "ωB97M-V_chemical_potential_less_that_with_no_outer_waters_kJ_per_mol": -34.1}], "the_first_cluster's_B3LYP-D4_atoms_Å": "Cu 0.000 0.000 0.000; O 1.586 1.077 -0.449; C 1.671 2.352 -0.373; O 2.708 2.959 -0.715; C 0.467 3.149 0.100; C -0.294 2.571 1.283; O -0.560 1.324 1.314; O -0.678 3.343 2.191; H 0.761 4.181 0.309; H -0.242 3.167 -0.748; O 0.786 -1.510 -1.058; O -1.295 -1.307 0.832; O -1.356 0.761 -1.692; H 1.458 -1.181 -1.710; H 0.104 -1.975 -1.608; H -1.728 -0.974 1.671; H -0.815 -2.152 1.079; H -2.134 0.172 -1.650; H -0.910 0.511 -2.538; O -2.176 1.981 4.051; H -1.616 2.486 3.408; H -1.664 1.969 4.874; O -3.086 -1.446 -1.226; H -2.591 -1.500 -0.374; H -3.998 -1.713 -1.036; O 2.322 -1.998 2.207; H 2.824 -1.527 1.494; H 2.995 -2.460 2.729; O 0.118 -3.432 1.546; H 0.310 -4.000 0.784; H 0.975 -2.975 1.753; O 4.146 1.443 -2.497; H 4.282 2.009 -3.271; H 3.680 2.014 -1.837; O -0.134 6.049 2.223; H -0.716 6.404 2.910; H -0.330 5.083 2.205; O -1.101 -2.557 -2.706; H -1.942 -2.300 -2.255; H -1.171 -3.503 -2.901; O -2.576 -0.543 3.046; H -2.412 -1.161 3.774; H -2.395 0.357 3.422; O 3.661 -0.599 0.262; H 2.989 0.045 -0.059; H 3.837 -1.164 -0.505; O -0.135 -0.223 -3.985; H -0.490 -1.105 -3.748; H 0.813 -0.283 -3.732; O 2.466 -0.627 -3.002; H 3.089 0.130 -2.836; H 2.981 -1.297 -3.475; O 3.057 5.679 -0.352; H 3.928 5.867 -0.732; H 2.929 4.712 -0.489"}], "run_times": ["a search by a learned potential (OrbMol-v2, with a cheap continuum), with single points by B3LYP-D4 in C-PCM water in PySCF, 3 runs (3 to 19 atoms): 18 to 197 s each on 8 vCPUs (AMD EPYC).", "relaxation of the likeliest forms by B3LYP-D4 in C-PCM water, in PySCF (19 atoms): 597 s on 8 vCPUs (AMD EPYC).", "a search by a learned potential (OrbMol-v2, with a cheap continuum), with single points and forces by B3LYP-D4 in C-PCM water in PySCF (19 atoms): 230 s on 8 vCPUs (AMD EPYC).", "relaxation of the likeliest forms by B3LYP-D4 in C-PCM water, in PySCF, 2 runs (3 to 9 atoms): 17 to 71 s each on 4 vCPUs (AMD EPYC).", "vibrations by B3LYP-D4 in C-PCM water, in PySCF, 2 runs (3 to 9 atoms): 5 to 139 s each on 4 vCPUs (AMD EPYC).", "def2-TZVPD single points in PySCF, in four functionals in SMD water, and in ωB97M-V also in C-PCM and a vacuum, 12 runs (3 to 22 atoms): 11 to 1,126 s each on 4 vCPUs (AMD EPYC).", "vibrations by B3LYP-D4 in C-PCM water, in PySCF, 6 runs (13 to 22 atoms): 98 to 857 s each on 16 vCPUs (AMD EPYC, Intel Xeon).", "a search of outer waters by a learned potential (OrbMol-v2, with a cheap continuum), 8 runs (45 to 58 atoms): 794 to 1,331 s each on 32 vCPUs (AMD EPYC).", "relaxation with outer waters by B3LYP-D4 in C-PCM water, in PySCF, 6 runs (45 to 55 atoms): 764 to 1,263 s each on 16 vCPUs (AMD EPYC, Intel Xeon).", "vibrations with outer waters by B3LYP-D4 in C-PCM water, in PySCF, 16 runs (45 to 55 atoms): 1,426 to 2,427 s each on 32 vCPUs (AMD EPYC, Intel Xeon).", "def2-TZVPD single points in PySCF, in three functionals in SMD water, 6 runs (45 to 55 atoms): 601 to 1,498 s each on 16 vCPUs (AMD EPYC).", "a search by a learned potential (OrbMol-v2, with a cheap continuum), with single points by B3LYP-D4 in C-PCM water in PySCF (25 atoms): 470 s on 16 vCPUs (AMD EPYC).", "relaxation of the likeliest forms by B3LYP-D4 in C-PCM water, in PySCF, 3 runs (22 to 25 atoms): 240 to 886 s each on 16 vCPUs (AMD EPYC).", "a search by a learned potential (OrbMol-v2, with a cheap continuum), with single points and forces by B3LYP-D4 in C-PCM water in PySCF, 2 runs (25 atoms): 784 to 843 s each on 16 vCPUs (AMD EPYC).", "def2-TZVPD single points in PySCF, in four functionals in SMD water, and in ωB97M-V also in C-PCM and a vacuum (25 atoms): 802 s on 8 vCPUs (AMD EPYC).", "relaxation with outer waters by B3LYP-D4 in C-PCM water, in PySCF, 2 runs (55 to 58 atoms): 1,336 to 2,025 s each on 32 vCPUs (AMD EPYC, Intel Xeon).", "def2-TZVPD single points in PySCF, in three functionals in SMD water, 2 runs (55 to 58 atoms): 1,255 to 1,619 s each on 32 vCPUs (AMD EPYC)."]}